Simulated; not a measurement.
{"formula": "C12H20O2", "space_group": "P2_1", "property": "orbital make-up of the electronic states", "method": {"name": "r²SCAN+rVV10, with Löwdin's projections of the states", "program": "our DFT code", "known_error": "In our tests on 61 crystals, our DFT code and VASP agreed within 0.05 eV on a centre and 1 point on a share nine times in ten, but another choice of orbitals often changes a share by 10 to 60% of itself, and typically moves a centre by 0.1 eV, or by 0.3 for an early metal's d and 0.7 for a metal's p."}, "notes": ["Our DFT code projects the states on free atoms' orbitals, made orthogonal by Löwdin's method, and our own script averages over energy, so counts and shares are approximate.", "A shell's centre is the mean energy of the middle 80% of its filled states, over all its element's atoms, and its marks are the means around their 10% and 90% points. Its count includes its share of the bonds, so a formally empty shell has one too.", "What a shell has below the lowest energy that is counted, as in the 2s bands of N, O and F, is left out, so its count can be short.", "Energies are from the valence-band top, and states are counted down to −12 eV. A shell may have gaps between its marks, so its centre is a mean and needn't be a level. Weight in a distant band can pull a mark far out, and the centre too.", "The shares of the highest filled and the lowest empty state are means over any states that are degenerate with them. Those within 0.3 eV can differ, since a flatter band nearby can outweigh that state.", "The rest of the states lies in shells that aren't named, such as most elements' outer s, or in no orbital, as between the atoms.", "The remaining notes are on the crystal's structure and ground state.", "In a crystal of molecules, the gap in r²SCAN+rVV10 was typically 35 to 45% narrower than by G₀W₀ in our tests."], "caution": "The crystal's structure or ground state is in some doubt; see the notes after the results.", "values": {"filled_shells": {"C 2p": {"electrons_per_atom": 3.0, "centre_eV": -4.34, "lower_mark_eV": -8.3, "upper_mark_eV": -1.0}, "H 1s": {"electrons_per_atom": 0.7, "centre_eV": -4.86, "lower_mark_eV": -9.4, "upper_mark_eV": -1.7}, "O 2p": {"electrons_per_atom": 4.7, "centre_eV": -3.65, "lower_mark_eV": -7.9, "upper_mark_eV": -0.8}}, "shares_within_0.3_eV_of_the_valence_band_top_percent": {"C 2p": 80, "H 1s": 15, "O 2p": 4, "the rest": 1}, "shares_within_0.3_eV_of_the_conduction_band_bottom_percent": {"C 2p": 74, "H 1s": 12, "O 2p": 1, "the rest": 13}, "shares_of_the_highest_filled_state_percent": {"C 2p": 79, "H 1s": 16, "O 2p": 4, "the rest": 1}, "shares_of_the_lowest_empty_state_percent": {"C 2p": 70, "H 1s": 14, "O 2p": 1, "the rest": 15}}, "structure": {"cell": {"a": 6.979, "b": 7.077, "c": 10.882, "beta": 99.22}, "sites": [["C", "2a", 0.0347, 0.0482, 0.3617], ["C", "2a", 0.0098, 0.4486, 0.7432], ["C", "2a", 0.1063, 0.7799, 0.2296], ["C", "2a", 0.0834, 0.709, 0.6021], ["C", "2a", 0.1828, 0.5, 0.8395], ["C", "2a", 0.2677, 0.6946, 0.8187], ["C", "2a", 0.2871, 0.7151, 0.6802], ["C", "2a", 0.3308, 0.0771, 0.6888], ["C", "2a", 0.3732, 0.1091, 0.1156], ["C", "2a", 0.3986, 0.8881, 0.6509], ["C", "2a", 0.4499, 0.3722, 0.4094], ["C", "2a", 0.4567, 0.7284, 0.9088], ["H", "2a", 0.0072, 0.8432, 0.6105], ["H", "2a", -0.0199, 0.1503, 0.7734], ["H", "2a", 0.0972, 0.0761, 0.0309], ["H", "2a", 0.0959, 0.6975, 0.5032], ["H", "2a", 0.1627, 1.0081, 0.4273], ["H", "2a", 0.1532, 0.7883, 0.1387], ["H", "2a", 0.1612, 0.7992, 0.8402], ["H", "2a", 0.2345, 0.7633, 0.3006], ["H", "2a", 0.1894, 0.1146, 0.6354], ["H", "2a", 0.1563, 0.3664, 0.993], ["H", "2a", 0.313, 0.0791, 0.7868], ["H", "2a", 0.295, 0.3916, 0.838], ["H", "2a", 0.3277, 0.1476, 0.2039], ["H", "2a", 0.3661, 0.5908, 0.6541], ["H", "2a", 0.412, -0.0409, 0.1197], ["H", "2a", 0.3697, 0.4953, 0.4321], ["H", "2a", 0.401, 0.2354, 0.4368], ["H", "2a", 0.4328, 0.1882, 0.6735], ["H", "2a", 0.4297, 0.6981, 1.0032], ["H", "2a", 0.498, 0.8774, 0.907], ["O", "2a", 0.1305, 0.497, 0.9618], ["O", "2a", 0.2172, 0.1396, 0.015]], "relaxed_in": "r²SCAN+rVV10", "starting_structure": "a measured one from the Crystallography Open Database"}, "ground_state": {"method": "r²SCAN+rVV10", "program": "our DFT code", "energy_above_hull_meV_per_atom": 131, "magnetic_order": "none"}, "notes_on_the_results": {"notes": ["The remaining notes are on the crystal's structure and ground state.", "The crystal's relaxation moved far from the starting structure.", "Its volume ends 11% smaller and its cell's c ends 16% shorter than in the measured structure from which it began. The calculation leaves out thermal and zero-point expansion.", "Another structure of this formula, a measured one (COD 2206542) in space group P2_12_12_1, made of separate C₆H₁₀O molecules, lies 31 meV per atom below the crystal."]}, "run_times": {"this_property": ["Our DFT code, r²SCAN+rVV10 single point with density of states (68 atoms, 48 k-points, 384-point k-mesh for the density of states): 4.9 min on 16 vCPUs (Intel Xeon)."]}}